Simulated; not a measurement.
{"formula": "Na5CoF8", "space_group": "Cmmm", "property": "Bader charges", "method": {"name": "r²SCAN+U (U = 2.3 eV on Co), with Bader's analysis of the density", "program": "our DFT code", "known_error": "In our tests on over 100 crystals, our DFT code's and VASP's mean charges of an element differed by 0.01 e in the median, and by about 0.3 e at most, in perchlorates, where our DFT code's match a calculation with all the electrons."}, "notes": ["Sites are numbered by element in the order of the structure's list, and are given only where an element's atoms differ by 0.05 e or more.", "A Bader charge is not an oxidation state: in a salt it's usually smaller, and in an alloy it also counts how the atoms share the space.", "Our own script averages the atoms' charges, and gives any maximum of the density on a bond between two like atoms of a non-metal or metalloid to those atoms.", "The remaining notes are on the crystal's structure and ground state.", "In our tests on five chlorides and bromides, the gap in r²SCAN with a U was up to 1.5 eV too narrow. We have tested no fluoride, whose gap may be several eV too narrow.", "r²SCAN+U can choose the wrong magnetic order, or give one to a crystal that really has none."], "caution": "The crystal's structure or ground state is in some doubt; see the notes after the results.", "structure": {"cell": {"a": 6.462, "b": 9.232, "c": 6.528}, "sites": [["Na", "2a", 0, 0, 0], ["Na", "8m", 0.25, 0.25, 0.2429], ["Co", "2d", 0, 0, 0.5], ["F", "4i", 0, 0.2369, 0], ["F", "4j", 0, 0.2128, 0.5], ["F", "8o", 0.2013, 0, 0.2872]], "relaxed_in": "r²SCAN+U (U = 2.3 eV on Co)", "starting_structure": "a calculated one, made by putting other elements into a structure from the Materials Project or the Crystallography Open Database and relaxing it with the learned potential PET-OMat"}, "values": {"mean_charges_e": {"Na": 0.9, "Co": 1.97, "F": -0.81}, "charges_of_unlike_sites_e": {"F1": -0.89, "F2": -0.8, "F3": -0.77}, "mean_basin_volumes_Å3": {"Na": 8.2, "Co": 7.2, "F": 16.9}}, "ground_state": {"method": "r²SCAN+U", "program": "our DFT code", "energy_above_hull_meV_per_atom": 33, "magnetic_order": "ferromagnetic", "kind_of_order_is_decided_in_this_method": false}, "notes_on_the_results": {"notes": ["The basins leave out 6% of the cell, where the density is under 0.001 electrons per bohr³.", "The remaining notes are on the crystal's structure and ground state.", "The magnetic order is undecided, since the lowest states are too close to rank with confidence."]}, "run_times": {"this_property": ["Our DFT code, r²SCAN+U single point with Bader charges (14 atoms, 192 k-points, spin-polarised): 18 s on 16 vCPUs (Intel Xeon)."]}}